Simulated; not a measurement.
{"formula": "Hf4NiP", "space_group": "P4/mcc", "property": "surface energy and work function", "of": {"face": "(0 0 1)", "termination": "half a plane of NiP, with 4 Hf at 1.31 Å beneath it as cut"}, "method": {"name": "r²SCAN on a slab", "program": "dft", "known_error": "In our r²SCAN tests, work functions were 0.2 eV too low on average and up to 0.7 (37 faces of 16 crystals), and five elements' mean surface energies within 21% of measurement; compounds' are untested."}, "notes": ["The slab has no spin, so any moment that Ni would take up at the face is left out.", "The surface stress is rough: in our test on one face of a metal, it went from 0.8 to 1.9 N/m with the mesh and the thickness.", "The cut leaves half of one plane on each side, and a face that ends in a whole plane can have very different values.", "The slab is bare and stoichiometric. A learned potential (PET-OMat) chose its cut and starting positions, from which r²SCAN relaxed it. A reconstruction may have been missed, and no other thickness was tried.", "The values leave out spin–orbit coupling."], "structure": {"cell": {"a": 6.378, "c": 5.25}, "sites": [["Hf", "8m", 0.1575, 0.3366, 0], ["Ni", "2a", 0, 0, 0.25], ["P", "2c", 0.5, 0.5, 0.25]], "relaxed_in": "r²SCAN", "starting_structure": "a calculated one from the Materials Project", "slab": {"atoms": 48, "thickness_A": 10.5, "surface_cell": {"a": 6.38, "b": 12.76, "gamma": 90.0}}}, "values": {"surface_energy_J_per_m2": 2.02, "work_function_eV": 4.17, "tensile_surface_stress_averaged_over_directions_N_per_m": 1.2, "outer_atoms_move_out_from_slab_middle_A": {"Ni": -0.14, "P": -0.26}}, "ground_state": {"method": "r²SCAN", "program": "dft", "energy_above_hull_meV_per_atom": 64, "magnetic_order": "none"}, "notes_on_the_results": {"notes": ["The cut breaks 29.5 Hf–Hf (3.08 to 3.35 Å), 9.8 Hf–Ni (2.71 Å), 9.8 Hf–P (2.75 Å), 2.5 Ni–Ni (2.63 Å) and 2.5 P–P (2.63 Å) bonds per nm², for the two new faces together.", "Another cut of this face gives 2.04 J/m², as the mean of its two sides."]}, "run_times": {"this_property": ["The learned potential PET-OMat, first guess at the structure, which DFT may not use (12 atoms): 13 s on 4 vCPUs (AMD EPYC).", "The learned potential PET-OMat, screening and relaxations of candidate slabs, 4 runs (at most 112 atoms): from 44 s (1 face) to 2.5 min (13 faces) on 16 vCPUs (AMD EPYC), summing to 5.1 min.", "r²SCAN relaxation in a fixed cell, 5 runs (cell with vacuum, 5 steps): from 32 s (24 atoms, 36 k-points) to 2.1 min (48 atoms, 18 k-points) on 16 vCPUs (AMD EPYC), summing to 5.8 min.", "r²SCAN single point, 9 runs: from 22 s (12 atoms, 1,053 k-points) to 2.9 min (48 atoms, 45 k-points, cell with vacuum) on 16 vCPUs, summing to 9.8 min.", "Together these used 5.5 vCPU-hours.", "These runs were for 5 cuts of its faces together."]}}